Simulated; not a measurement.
{"formula": "PtOF2", "space_group": "Pca2_1", "property": "Pockels effect", "method": {"name": "r²SCAN perturbation theory for χ⁽²⁾, the Raman tensors and the Born charges, and r²SCAN+rVV10 finite displacements for the vibrations at Γ, in a clamped cell at 0 K and at low optical frequency", "program": "The DFT code, with our own scripts for combining those by Veithen, Gonze and Ghosez's formula", "known_error": "In our tests on three crystals whose gaps in r²SCAN are under 1.5 eV, CdSe's r was 0.9 times the measured one, GaAs's 1.4 times, and CuCl's had the wrong sign."}, "notes": ["r is in Voigt's notation, with x, y and z along a, b and c. Symmetry gives the entries that aren't listed, and all change sign in the inverted crystal.", "Each largest value is over all polarisations of the light and directions of the field. The field's sense, which isn't given, is the one that makes r positive, and its parts' signs follow that.", "A field E changes the refractive index n by −n³rE/2.", "The values leave out spin–orbit coupling.", "The remaining notes are on the crystal's structure and ground state.", "With spin–orbit coupling a gap in r²SCAN+rVV10 is usually too narrow, so it needn't be nearer the real one than the gap without."], "caution": "The crystal's structure or ground state is in some doubt; see the notes after the results.", "structure": {"cell": {"a": 4.895, "b": 7.478, "c": 4.938}, "sites": [["Pt", "4a", 0.007, 0.1625, 0], ["O", "4a", 0.1461, 0.0721, 0.3508], ["F", "4a", 0.1541, 0.3816, 0.1218], ["F", "4a", 0.1644, 0.7339, 0.1675]], "relaxed_in": "r²SCAN+rVV10", "starting_structure": "a calculated one from the Open Quantum Materials Database"}, "values": {"largest_r_pm_per_V": 3.26, "largest_n3r_pm_per_V": 54.3, "largest_n3r_over_the_permittivity_along_the_field_pm_per_V": 6.68, "of_the_largest_r": {"light_polarised": "at θ = 64° from z and φ = 0° from x", "field": "at θ = 32° from z and φ = 0° from x", "electrons_part_pm_per_V": 2.83, "ions_part_pm_per_V": 0.43, "clamped_permittivity_along_the_field": 8.18, "vibrations_that_give_most": [{"frequency_cm-1": 651, "part_pm_per_V": 0.26, "kinetic_energy": "76% on F and 15% on O"}, {"frequency_cm-1": 238, "part_pm_per_V": 0.23, "kinetic_energy": "39% on O, 39% on F and 22% on Pt"}, {"frequency_cm-1": 429, "part_pm_per_V": 0.18, "kinetic_energy": "86% on F and 10% on Pt"}]}, "of_the_largest_n3r_over_the_permittivity": {"light_polarised": "at θ = 71° from z and φ = 0° from x", "field": "at θ = 21° from z and φ = 0° from x", "refractive_index": 2.555, "r_pm_per_V": 3.24, "electrons_part_pm_per_V": 2.67, "ions_part_pm_per_V": 0.56, "clamped_permittivity_along_the_field": 8.09, "vibrations_that_give_most": [{"frequency_cm-1": 651, "part_pm_per_V": 0.3, "kinetic_energy": "76% on F and 15% on O"}, {"frequency_cm-1": 238, "part_pm_per_V": 0.23, "kinetic_energy": "39% on O, 39% on F and 22% on Pt"}]}, "r_pm_per_V": {"r13": 3.17, "r51": 2.19, "r23": -1.61, "r33": 1.04, "r42": -0.92}, "electrons_parts_pm_per_V": {"r13": 2.47, "r51": 2.51, "r23": -1.42, "r33": 0.56, "r42": -0.87}, "ions_parts_pm_per_V": {"r13": 0.7, "r51": -0.32, "r23": -0.19, "r33": 0.48, "r42": -0.06}, "refractive_indices_for_light_polarised": {"along a": 2.557, "along b": 1.98, "along c": 2.537}}, "ground_state": {"method": "r²SCAN+rVV10", "program": "dft", "energy_above_hull_meV_per_atom": 40, "magnetic_order": "none"}, "notes_on_the_results": {"notes": ["The electrons' response keeps r²SCAN's own gap, which is about 1.0 eV on its k-mesh, though a mesh can miss the band edges. The cell is clamped, as above its acoustic resonances, so the part that a piezoelectric strain adds is left out.", "The product n³r is largest for about the same light and field as r.", "The remaining notes are on the crystal's structure and ground state.", "In our tests on compounds of Rh, Ir, Pd, Pt or Au with oxygen or a halogen, so narrow a gap in r²SCAN+rVV10 was typically 45 to 65% narrower than HSE06's, which may itself be too wide."]}, "run_times": {"this_property": ["r²SCAN DFPT Raman tensors and χ⁽²⁾ with their ground state (16 atoms, 75 k-points, 144-point k-mesh for the density and further k-points of its own for the field's response): 4.6 min on 16 vCPUs (Intel Xeon).", "r²SCAN+rVV10 finite-difference Γ-point phonons with their ground state (16 atoms, 150 k-points): 4.1 min on 16 vCPUs (Intel Xeon).", "r²SCAN DFPT permittivity and Born charges with their ground state (16 atoms, 150 k-points, further k-points of its own for the field's response): 37 s on 16 vCPUs (Intel Xeon).", "Together these used 2.5 vCPU-hours."]}}